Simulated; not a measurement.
{"formula": "Ni9AlAs2", "space_group": "P4/mmm", "property": "Bader charges", "method": {"name": "r²SCAN, with Bader's analysis of the density", "program": "our DFT code", "known_error": "In our tests on over 100 crystals, our DFT code's and VASP's mean charges of an element differed by 0.01 e in the median, and by about 0.3 e at most, in perchlorates, where our DFT code's match a calculation with all the electrons."}, "notes": ["Sites are numbered by element in the order of the structure's list, and are given only where an element's atoms differ by 0.05 e or more.", "A Bader charge is not an oxidation state: in a salt it's usually smaller, and in an alloy it also counts how the atoms share the space.", "Our own script averages the atoms' charges, and gives any maximum of the density on a bond between two like atoms of a non-metal or metalloid to those atoms.", "Electrons between the atoms, as in an electride, count as an atom's unless the density has a maximum there."], "values": {"mean_charges_e": {"Ni": -0.19, "Al": 2.02, "As": -0.14}, "charges_of_unlike_sites_e": {"Ni1": -0.64, "Ni2": 0.05, "Ni3": 0.04, "Ni4": -0.32}, "mean_basin_volumes_Å3": {"Ni": 11.1, "Al": 5.1, "As": 13.7}}, "structure": {"cell": {"a": 3.535, "c": 10.637}, "sites": [["Ni", "1a", 0, 0, 0], ["Ni", "2e", 0, 0.5, 0.5], ["Ni", "2g", 0, 0, 0.3359], ["Ni", "4i", 0, 0.5, 0.1674], ["Al", "1c", 0.5, 0.5, 0], ["As", "2h", 0.5, 0.5, 0.3287]], "relaxed_in": "r²SCAN", "starting_structure": "a calculated one from the Alexandria database"}, "ground_state": {"method": "r²SCAN", "program": "our DFT code", "energy_above_hull_meV_per_atom": 41, "magnetic_order": "none"}, "run_times": {"this_property": ["Our DFT code, r²SCAN single point with Bader charges (12 atoms, 726 k-points): 44 s on 4 vCPUs (AMD EPYC)."]}}